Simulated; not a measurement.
{"film": "amorphous Si₄O₅N₂", "guest": "Sr", "charge": "0", "method": "Plane-wave PAW DFT in our DFT code, at Γ, in fixed periodic cells with one added atom of the guest. Many starts were proposed by a learned potential, and r²SCAN found every structure here, with a cutoff of 330 eV, coarse grids and a held total spin. Energies are single points at those structures, with a free spin and the program's search for lower electronic states, in r²SCAN, r²SCAN+rVV10 and PBEsol at 570 eV, and in HSE06 and DD-PBE0 at 510 eV. (The cutoffs are smooth, and the program's warnings quote their upper ends, 10% higher.) Another method may prefer another site, spin or path than r²SCAN's. DD-PBE0 is PBE0 with 1/ε∞ of exact exchange, here 0.39. A full shell with a wide gap was tested for a magnetic state only in r²SCAN. There is no spin–orbit coupling, and no thermal or zero-point term. A cell's highest filled and lowest empty Kohn–Sham levels are given where they lie at the guest, shifted for its images, which can put them outside the gap.", "cells": "The film is modelled by 6 periodic cells, with no surface, which were chosen from 32 for a low energy, a wide gap and few dangling bonds. First learned NEP potentials quenched them from the melt at a median rate of about 4 K/ps and a chosen density, with springs against gas molecules, and the learned PET-MAD-S 1.6 annealed those. r²SCAN, in an earlier build of our DFT code, then aged each by keeping whichever of over 100 local disturbances lowered it, and r²SCAN+rVV10 relaxed it to zero stress. This record uses 2 of them.", "check_against_measurements": "This film and charge haven't been checked. In the method's main check, which it missed, singly charged ions' barriers in SiO₂ and As₂Se₃ were about a quarter too low. Six looser comparisons were from 56% too low to 31% too high, and four disputed or doubtful measurements were missed by factors of 2 to 9.", "known_errors": "Cells' barriers scatter by a median 21% of their mean. A missed chain leaves a barrier too high, and a missed site too low. Searched twice as hard from another seed, 11 barriers under 2.8 eV moved by a mean of 7% (37% at worst). Higher ones are usually too high: 11 moved by a mean of 12% (39% at worst), mostly downwards. The RPA, at r²SCAN's structures, differed from 113 full shells' barriers by a mean of 4%, and VASP's r²SCAN from 14 barriers by 1%. In cells four times as large, 9 barriers at charge +1 moved by a mean of 1.4%, and 3 other saddles weren't found again. Real films have rarer and deeper traps, and other defects, than a few small cells do.", "film_alone": {"atoms_in_a_cell": {"N": 20, "O": 50, "Si": 40}, "density_g_per_cm3": 2.5, "r²SCAN_permittivity_at_Γ_as_a_median_of_three_cells": {"static": 4.71, "optical": 2.55}, "gap_at_Γ_eV": {"r²SCAN": 4.7, "r²SCAN+rVV10": 4.6, "PBEsol": 4.09, "HSE06": 5.65, "DD-PBE0": 7.7}}, "definitions": "A cell's barrier is the highest top on the lowest chain of hops found that takes the guest from its lowest site to a site at least 10 Å away, and counts from the lowest site. The search, in r²SCAN, pulled the guest from the low sites in many directions, ran elastic bands between some of them, converged the saddles that mattered, and relaxed to both sides of each. The other methods were run only at the first site and r²SCAN's one or two highest tops, so they can miss their own highest. It's that atom's own barrier, with no field and no other defect. The charge is the whole cell's, and the barrier has no correction for its images. The film's strain energy is that of its atoms as they stand, with the guest taken away, over the untouched film. Its lasting change compares the last site with the first, each emptied and relaxed. Two of the film's atoms count as bonded up to 0.33 Å over their covalent radii's sum, unless both are Si, Ge, B or P and they share two or more N, O or C neighbours. A bond is listed as broken or made only if their distance also changes by over 0.5 Å, and a metal's contacts with metals, Si or Ge aren't listed.", "this_charge's_mean_energy_over_the_stablest_at_mid-gap_eV": {"r²SCAN": 0.0, "HSE06": 0.0}, "mean_barrier_eV": {"r²SCAN": 2.78, "r²SCAN+rVV10": 2.8, "PBEsol": 2.55, "HSE06": 2.76, "DD-PBE0": 2.84}, "methods_spread_percent_of_r²SCAN's": 10, "methods_agree_on_the_cells'_order": true, "rates": {"about": "log₁₀ of the rate a second of such a move, from each method's mean barrier, with an assumed prefactor of 10¹³ a second, no field, and the film and the charge unchanged. An error of 0.2 eV is 1.5 powers of ten at 400 °C.", "100 °C": {"r²SCAN": -24.5, "r²SCAN+rVV10": -24.8, "PBEsol": -21.4, "HSE06": -24.3, "DD-PBE0": -25.4, "r²SCAN's_slowest_and_fastest_cells": [-29.8, -19.3]}, "400 °C": {"r²SCAN": -7.8, "r²SCAN+rVV10": -8.0, "PBEsol": -6.1, "HSE06": -7.7, "DD-PBE0": -8.3, "r²SCAN's_slowest_and_fastest_cells": [-10.7, -4.9]}}, "by_cell": {"cell 1": {"search": "162 pulls and 8 bands met 41 sites and 3 converged saddles, in 4,057 force calls, of which the last 3,587 gained little or nothing.", "barrier_eV": {"r²SCAN": 2.39, "r²SCAN+rVV10": 2.42, "PBEsol": 2.33, "HSE06": 2.39, "DD-PBE0": 2.49}, "r²SCAN": {"lowest_site": {"film's_bonds_changed": {"broken": {"Si–N": 1}, "made": {"Si–Si": 1}}, "neighbours_Å": "N 2.42, O 2.56, O 2.67, O 2.86, N 2.88", "guest's_Bader_charge_e": 1.68, "cell's_moment_μB": 0, "film's_strain_energy_eV": 5.82, "atoms_within_3.6_Å_of_the_guest_xyz": "N -0.73 -2.20 0.68; O -0.30 -0.47 2.50; O -2.45 0.87 -0.62; O 2.42 1.40 0.61; N -0.88 0.64 -2.67; O 0.91 1.74 2.54; Si -0.93 -2.02 2.35; Si 0.84 0.32 3.31; Si -2.58 0.87 -2.26; N 0.28 -2.22 -2.79; O -3.22 -0.25 1.57"}, "highest_top": {"distance_from_the_lowest_site_Å": 7.3, "film's_bonds_changed_since_then": "none", "neighbours_Å": "N 2.59, O 2.70, N 2.86, O 2.87, O 3.12", "cell's_moment_μB": 0, "film's_strain_energy_eV": 6.83, "atoms_within_3.6_Å_of_the_guest_xyz": "N 0.48 2.35 0.97; O -2.04 1.56 0.81; N 2.67 1.01 -0.23; O 2.03 -0.69 1.91; O -2.57 0.93 -1.50; Si 1.93 2.62 0.07; Si -1.16 3.00 0.73; Si 3.26 -0.27 0.86; O -1.14 -0.17 -3.24; Si -3.36 1.05 -0.06"}, "hops": [{"top_eV": 2.39, "neighbours_at_the_top_Å": "N 2.59, O 2.70, N 2.86, O 2.87, O 3.12", "next_site_eV": 1.07, "neighbours_there_Å": "O 2.38, O 2.50, O 2.58, O 2.67, N 2.74, O 2.80", "guest_moves_Å": 8.9, "film's_largest_move_Å": 0.2, "lesser_sites_passed": 3}, {"top_eV": 1.35, "neighbours_at_the_top_Å": "O 2.36, O 2.40, O 2.62, N 2.87", "next_site_eV": 1.31, "neighbours_there_Å": "O 2.41, O 2.41, O 2.63, O 2.88, N 3.06, N 3.06, O 3.18", "guest_moves_Å": 1.9, "film's_largest_move_Å": 0.6}], "film's_bonds_changed_at_the_end": {"broken": {"Si–O": 1}}, "lasting_change_in_the_film_eV": 0.0}}, "cell 2": {"search": "8 paths that a learned potential proposed, 474 pulls (37 of them drawing together atoms of the film that had lost a bond) and 52 bands met 88 sites and 43 converged saddles, in 15,743 force calls, of which the last 7,022 gained little or nothing.", "barrier_eV": {"r²SCAN": 3.17, "r²SCAN+rVV10": 3.18, "PBEsol": 2.77, "HSE06": 3.12, "DD-PBE0": 3.19}, "r²SCAN": {"lowest_site": {"film's_bonds_changed": {"broken": {"Si–N": 1}}, "neighbours_Å": "N 2.44, O 2.47, O 2.59, O 2.59, O 2.74, O 2.91, N 3.20", "guest's_Bader_charge_e": 1.66, "cell's_moment_μB": 0, "highest_filled_level": {"over_the_film's_valence_edge_eV": 1.68, "share_on_the_guest": 0.01}, "film's_strain_energy_eV": 4.69, "atoms_within_3.6_Å_of_the_guest_xyz": "N -2.40 0.38 -0.27; O 1.23 2.14 0.12; O 1.71 -1.13 1.58; O 0.63 1.00 2.30; O 1.36 -2.31 -0.53; O -0.98 1.69 -2.15; N 1.60 1.41 -2.39; Si -2.49 1.57 -1.42; Si 1.78 -0.01 2.79; Si 0.92 2.65 1.77; O -0.72 2.91 1.45; Si 2.53 -2.17 0.62; N -0.39 -2.12 -2.63; O -1.54 -2.93 1.06; Si 1.81 2.73 -1.25; Si 1.24 -2.55 -2.15; Si -3.46 -0.90 -0.21"}, "highest_top": {"distance_from_the_lowest_site_Å": 2.7, "film's_bonds_changed_since_then": "none", "neighbours_Å": "O 2.32, O 2.35, O 2.46, O 2.53, Si 2.69, O 2.74, N 2.74, N 2.75, O 3.17", "guest's_Bader_charge_e": 1.61, "cell's_moment_μB": 0, "highest_filled_level": {"over_the_film's_valence_edge_eV": 1.13, "share_on_the_guest": 0.0}, "film's_strain_energy_eV": 6.29, "atoms_within_3.6_Å_of_the_guest_xyz": "O 0.47 0.69 2.17; O 2.29 -0.07 0.51; O -0.38 -0.83 -2.29; O -1.97 0.22 1.57; Si -1.84 -1.25 -1.50; O 1.77 1.50 -1.46; N -1.53 -2.26 -0.26; N -2.53 0.39 -1.01; Si 2.72 0.18 -1.06; Si -2.74 1.19 0.48; Si -0.96 0.50 2.83; Si 2.07 0.10 2.28; O -1.85 2.55 0.42; O 1.57 -1.46 2.59; N 2.35 -1.15 -2.15; Si 0.97 -1.11 -3.18"}, "hops": [{"top_eV": 3.17, "neighbours_at_the_top_Å": "O 2.32, O 2.35, O 2.46, O 2.53, Si 2.69, O 2.74, N 2.74, N 2.75, O 3.17", "next_site_eV": 2.4, "neighbours_there_Å": "O 2.34, O 2.40, O 2.53, O 2.56, N 2.61, O 2.62, O 2.90, N 2.94", "guest_moves_Å": 4.1, "film's_largest_move_Å": 0.4}, {"top_eV": 2.62, "top_is": "the highest point of a pull or a band, as no saddle converged", "neighbours_at_the_top_Å": "O 2.38, O 2.44, N 2.56, O 2.65, O 2.66, O 2.71, O 2.72, O 2.75", "next_site_eV": 1.42, "neighbours_there_Å": "O 2.48, O 2.49, N 2.60, O 2.65, O 2.65, O 2.71, O 2.71, O 2.91, O 2.96", "guest_moves_Å": 2.3, "film's_largest_move_Å": 1.0}, {"top_eV": 2.61, "neighbours_at_the_top_Å": "O 2.42, O 2.43, O 2.50, N 2.64, O 2.71, O 2.81", "next_site_eV": 0.83, "neighbours_there_Å": "O 2.53, O 2.58, O 2.73, O 2.74, O 2.79, O 2.96", "guest_moves_Å": 5.3, "film's_largest_move_Å": 0.3}, {"top_eV": 2.94, "neighbours_at_the_top_Å": "O 2.34, O 2.40, O 2.48, O 2.63, N 2.87, N 2.94, O 3.11", "next_site_eV": 0.95, "neighbours_there_Å": "O 2.52, O 2.59, O 2.61, O 2.65, N 2.82, N 2.85, O 2.90, O 2.93", "guest_moves_Å": 7.7, "film's_largest_move_Å": 0.4}], "film's_bonds_changed_at_the_end": {"broken": {"Si–N": 1}, "made": {"Si–Si": 1}}, "lasting_change_in_the_film_eV": 4.79}}}, "doubts": ["Some of these results are doubtful; see the notes after them."], "notes_on_the_results": {"doubts": ["In cell 2 the guest leaves the film damaged, so a lower way probably exists, which may be a collective one."]}, "run_times": ["further relaxations at one charge, in r²SCAN at the searches' cutoff, in our DFT code, 2 runs (111 atoms): 47 to 81 s each on one H100.", "a stretch of the search for hops, in r²SCAN at the searches' cutoff, in our DFT code, 3 runs (111 atoms): 378 to 1,378 s each on one H100.", "single points in r²SCAN, with the search for lower states, in our DFT code, 6 runs (110 to 111 atoms): 125 to 381 s each on 8 vCPUs (AMD EPYC 9755).", "single points in r²SCAN, then r²SCAN+rVV10, then PBEsol, with the search for lower states, in our DFT code, 4 runs (111 atoms): 91 to 121 s each on 8 vCPUs (AMD EPYC 9755).", "single points in HSE06, then DD-PBE0, with the search for lower states, in our DFT code, 4 runs (111 atoms): 15 to 23 s each on one H100.", "relaxations of the film with the guest taken out, in r²SCAN at the searches' cutoff, in our DFT code, 2 runs (110 atoms): 224 to 292 s each on 4 vCPUs (AMD EPYC 9755).", "searches for saddles and their ends with a learned potential, and not DFT, 2 runs (111 atoms): 249 to 340 s each on one shared H100.", "saddles from proposed paths, in r²SCAN at the searches' cutoff, in our DFT code (111 atoms): 137 s on one H100.", "bands that could complete a lower chain, in r²SCAN at the searches' cutoff, in our DFT code (111 atoms): 99 s on one H100."]}